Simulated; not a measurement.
{"formula": "CsLiGd2O4", "space_group": "Cmcm", "property": "electric field gradients and quadrupole couplings", "method": {"name": "r²SCAN", "program": "dft", "known_error": "In our tests on 74 crystals, none a known magnet or with a U, 83 quadrupole couplings lay typically 10% from the measured ones, but small ones can be far off, and in four salts with nearly degenerate d orbitals Fe's Mössbauer splittings were mostly 1.6 to 3 times too large."}, "notes": ["The gradients are for atoms at rest. Vzz is the tensor's principal value of largest size. A coupling is the size of eQVzz/h, for the isotope's tabulated quadrupole moment Q (Stone, IAEA, INDC(NDS)-0833, 2021). A site's number counts its element's sites in the structure's order.", "Spin–orbit coupling is left out, which can move the gradients at and beside Gd. In our tests it moved some heavy elements' by next to nothing, and Bi's in Bi₂Se₃ by over half.", "The gradient at Gd is less sure than the known error says: in our tests on three metals, Gd's was 0.4 to 1.6 times the measured one.", "The gradients are those of the magnetic state, whose order, uneven filling of the orbitals or slight distortion can give a site a gradient or an asymmetry that the structure's symmetry forbids. Where it makes a site's atoms differ, the largest is given. An NQR line leaves out the hyperfine field of that order, which would split it.", "The remaining notes are on the crystal's structure and ground state.", "The gap in r²SCAN is typically 20 to 30% too narrow, by our tests.", "r²SCAN can choose the wrong magnetic order, or give one to a crystal that really has none."], "structure": {"cell": {"a": 3.55, "b": 12.047, "c": 11.811}, "sites": [["Cs", "4c", 0, 0.0987, 0.25], ["Li", "4c", 0, 0.8167, 0.25], ["Gd", "8f", 0, 0.3652, 0.0577], ["O", "4a", 0, 0, 0], ["O", "4c", 0, 0.3895, 0.25], ["O", "8f", 0, 0.2466, 0.5974]], "relaxed_in": "r²SCAN", "starting_structure": "a guess, made by putting other elements into another crystal's structure, and relaxing or resizing it with learned potentials"}, "values": {"sites": {"Cs": {"Vzz_1e21_V_per_m2": 9.52, "asymmetry": 0.57, "isotope": "133Cs", "quadrupole_coupling_size_MHz": 0.79, "highest_NQR_line_MHz": 0.163}, "Li": {"Vzz_1e21_V_per_m2": 0.2, "asymmetry": 0.34, "Vzz_axis": "along b", "isotope": "7Li", "quadrupole_coupling_size_MHz": 0.195, "highest_NQR_line_MHz": 0.099}, "Gd": {"Vzz_1e21_V_per_m2": 8.22, "asymmetry": 0.5, "isotope": "155Gd", "quadrupole_coupling_size_MHz": 253, "highest_NQR_line_MHz": 131}, "O1": {"Vzz_1e21_V_per_m2": 1.55, "asymmetry": 0.71, "isotope": "17O", "quadrupole_coupling_size_MHz": 0.959, "highest_NQR_line_MHz": 0.266}, "O2": {"Vzz_1e21_V_per_m2": -0.75, "asymmetry": 0.39, "isotope": "17O", "quadrupole_coupling_size_MHz": 0.466, "highest_NQR_line_MHz": 0.136}, "O3": {"Vzz_1e21_V_per_m2": 1.02, "asymmetry": 0.3, "isotope": "17O", "quadrupole_coupling_size_MHz": 0.634, "highest_NQR_line_MHz": 0.187}}}, "ground_state": {"method": "r²SCAN", "program": "dft", "energy_above_hull_meV_per_atom": 0, "magnetic_order": "antiferromagnetic"}, "run_times": {"this_property": ["r²SCAN single point with electric field gradients (16 atoms, 180 k-points, spin-polarised): 38 s on 16 vCPUs (AMD EPYC)."]}}